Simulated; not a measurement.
{"formula": "TmPtIn", "space_group": "P-62m", "property": "optical response and colour of a metal", "method": {"name": "r²SCAN", "program": "our DFT code", "known_error": "In our tests on 21 metals, its reflectance near 633 nm missed the measured one by 4 percentage points in the median, but by 19 to 28 in copper, TiN and AuAl₂, and in an earlier test by 38 in VN."}, "notes": ["The spectrum is that of independent particles, without local fields or spin–orbit coupling. The free electrons' damping isn't calculated, but taken as 0.1 eV. The transitions between bands are smeared by 0.1 eV, and their lifetimes, which would smooth peaks and dips, are left out.", "A reflectance is a flat surface's at normal incidence, and the colour is that of its mirror reflection in daylight. They and ε are means over polarisations. The film is free-standing and has that mean ε, and the sunlight is AM1.5G. The sphere is far smaller than the wavelength, and a value for a range is a mean over photon energy. The dip is the lowest clear local minimum from 390 to 750 nm, and its place is only rough.", "The lowest plasmon is taken as the first energy at which ε₁ rises through zero with an ε₂ under 2, or under 5 if that zero is sharp. The strongest peak of energy loss can lie far higher. Over 8 eV ε₁ often grazes zero, so the plasmon can be many eV wide, and another zero could have counted. Its energy hasn't been tested against measurement.", "The remaining notes are on the crystal's structure and ground state.", "The ground state's values with spin–orbit coupling are our DFT code's without it, plus the changes that VASP finds in r²SCAN, since our DFT code can't add it with our PAW files that hold 4f electrons in the core."], "caution": "The crystal's structure or ground state is in some doubt; see the notes after the results.", "structure": {"cell": {"a": 7.583, "c": 3.786}, "sites": [["Tm", "3f", 0.4051, 0, 0], ["Pt", "1a", 0, 0, 0], ["Pt", "2d", "1/3", "2/3", 0.5], ["In", "3g", 0.7376, 0, 0.5]], "relaxed_in": "r²SCAN", "starting_structure": "a calculated one from the Materials Project"}, "values": {"unscreened_plasma_energy_of_free_electrons_eV": 4.07, "least_unscreened_plasma_energy_over_polarisations_eV": 3.27, "polarisation_of_plasmon_and_onset": "along c", "lowest_plasmon_eV": 12.08, "interband_onset_eV": null, "reflectance_percent": {"450 nm": 51, "550 nm": 49, "633 nm": 46, "650 nm": 45}, "permittivity_at_633_nm": {"ε1": 5.4, "ε2": 17}, "dip_in_reflectance": {"wavelength_nm": 690, "reflectance_percent": 43}, "interband_ε2": {"0.5 eV": 36, "0.75 eV": 24, "1 eV": 24, "1.25 eV": 20, "1.5 eV": 20, "2 eV": 17, "3 eV": 12, "5 eV": 8.4}, "colour_CIELAB": {"L*": 75, "a*": 0, "b*": -2, "C*": 2}, "sunlight_absorbed_by_an_opaque_piece_percent": 45, "daylight_through_a_10_nm_film_percent": 26, "width_of_hyperbolic_range_eV": 0.0, "absorption_of_a_small_sphere_in_water_um2_per_um3": {"400 to 700 nm": 16, "700 to 1350 nm": 7.5}, "mean_interband_ε2_from_800_to_2500_nm": 23}, "ground_state": {"method": "r²SCAN", "program": "our DFT code", "energy_above_hull_meV_per_atom": 0, "magnetic_order_without_4f_moments": "none"}, "notes_on_the_results": {"notes": ["Our DFT code found the electrons' ground state again for the spectrum, with its own PAW datasets, at the structure that an earlier build had relaxed. The spectrum's ε₁ includes, at each photon energy, the part from the empty bands above those that are summed, and from the atoms' cores where their datasets allow that.", "The free electrons' plasma energy is 4.07 eV (3.3 across c and 5.3 along c). The plasmon is given for light polarised along c, where the crystal conducts best. That polarisation's ε₁ first rises through zero at 1.63 eV, but with an ε₂ of 10 that is too damped to count as a plasmon. The lowest zero that is sharp, or has little loss, is the plasmon at 12.08 eV.", "Up to 8 eV, the mean ε₂ of the transitions between bands has a local peak of 18 at 2.1 eV. For light polarised along c, the ε₂ of the transitions between bands is already over 1 at 0.3 eV, the lowest energy that is looked at, so no onset is given. A clear window, in which it stays under 1 just above the plasmon, is looked for only where the plasmon lies under 5 eV.", "At 633 nm, depending on the polarisation, it reflects 49% across c and 42% along c, a contrast of 7 points.", "Between 0.5 and 5 eV, a small sphere of it in water absorbs with its most prominent peak at 1.68 eV, where its cross-section for each volume is 12 μm² per μm³ and ε is 1.4 + 9.8i for the polarisation that absorbs most. By 5 eV that cross-section has risen further, to 61. The sphere's plasmon needs ε₁ near −3.5 and a small ε₂.", "From 1.17 eV to 1.43 eV, ε₁ is negative for one polarisation and positive for another, and that is the widest of several such stretches. But to count as hyperbolic it has to be larger in size than ε₂ in both, and no such range is 0.05 eV wide. Within that stretch it comes nearest at 1.32 eV, where ε is 3.8 + 26i across c and −7.8 + 12i along c.", "The 4f electrons of Tm are held in the core, so their absorption is missing.", "ε₁ only grazes zero at the plasmon of 12.08 eV, so a small change in ε₁ would remove that crossing. At energies just above the plasmon it stays under 0.01, and it turns negative again at 12.09 eV. Its widest positive stretch after that is from 13.74 eV to the spectrum's end, at 24.00 eV.", "The remaining notes are on the crystal's structure and ground state.", "Learned potentials relaxed some other structures of this formula and put them higher, and DFT didn't calculate them, so one may still be lower.", "Tm is calculated as trivalent, with its 4f electrons held in the core, so their moment and levels are left out. For the structure and ground state, its PAW file is pslibrary's, regenerated with an added f projector that was set by agreement with VASP."]}, "run_times": {"this_property": ["Our DFT code, r²SCAN single point with independent-particle optics (9 atoms, 432 k-points, 86 empty bands, k·p interpolation between the k-points): 36 s on 16 vCPUs (Intel Xeon)."]}}